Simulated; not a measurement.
{"formula": "PbAlO(BO3)", "space_group": "Pnma", "property": "surface energy and band edges", "of": {"face": "(1 0 1)", "termination": "O, with B at 1.32 Å, Pb at 1.62 Å, 2 O at 2.01 Å, Pb at 2.35 Å and O at 2.79 Å beneath it as cut"}, "method": {"name": "r²SCAN on a slab, with HSE06 for the band edges that are marked so", "program": "dft", "known_error": "In our tests on ten faces, ionisation energies were on average 0.4 eV off in HSE06 and 0.8 in r²SCAN, and up to 1.1 and 1.7 too low (MgO), and seven faces' affinities 0.3 and 0.4 eV off on average, and up to 0.9 and 1.2; the surface energy is untested."}, "notes": ["The band edges are the crystal's own, and leave out the face's states in the gap.", "The cut isn't flat, but goes round some atoms.", "The cut breaks 6.5 Al–O (2.01 Å) and 3.3 Pb–O (2.35 Å) bonds per nm², for the two new faces together.", "The slab is bare and stoichiometric. A learned potential (PET-OMat) chose its cut and starting positions, from which r²SCAN relaxed it, with its middle held. A reconstruction may have been missed.", "The remaining notes are on the crystal's structure and ground state.", "The gap in r²SCAN is typically 20 to 30% too narrow, by our tests.", "With spin–orbit coupling a gap in r²SCAN is usually too narrow, so it needn't be nearer the real one than the gap without."], "caution": "Some of these results are doubtful; see the notes after them.", "structure": {"cell": {"a": 7.026, "b": 5.747, "c": 8.044}, "sites": [["Pb", "4c", 0.0688, 0.25, 0.362], ["Al", "4a", 0, 0, 0], ["B", "4c", 0.271, 0.25, 0.7571], ["O", "4c", 0.1642, 0.25, 0.9005], ["O", "4c", 0.4022, 0.25, 0.3888], ["O", "8d", 0.1729, 0.5437, 0.1842]], "relaxed_in": "r²SCAN", "starting_structure": "a measured one from the Crystallography Open Database", "slab": {"atoms": 84, "thickness_A": 15.9, "surface_cell": {"a": 5.75, "b": 10.68, "gamma": 90.0}}}, "values": {"surface_energy_J_per_m2": 0.8, "ionisation_energy_eV": 6.82, "electron_affinity_eV": 3.39, "ionisation_energy_hse06_eV": 7.23, "electron_affinity_hse06_eV": 3.19, "gap_at_face_eV": 1.98, "filled_surface_states_above_valence_top_eV": 1.44, "tensile_surface_stress_averaged_over_directions_N_per_m": 0.5, "outer_atoms_move_out_from_slab_middle_A": {"O": -0.93}}, "ground_state": {"method": "r²SCAN", "program": "dft", "energy_above_hull_meV_per_atom": 0, "magnetic_order": "none"}, "notes_on_the_results": {"notes": ["Relaxing moves O atoms by up to 1.3 Å, so the values are of a face that has rearranged, and may no longer end as it was cut.", "The values leave out spin–orbit coupling, which takes the crystal's gap from 3.43 to 3.24 eV, and can move both band edges."]}, "run_times": {"this_property": ["The learned potential PET-OMat, first guess at the structure, which DFT may not use (28 atoms): 13 s on 4 vCPUs (AMD EPYC).", "The learned potential PET-OMat, screening and relaxations of candidate slabs, 4 runs: from 1.7 min (at most 128 atoms, 1 face) to 12 min (at most 128 atoms, 12 faces) on 16 vCPUs, summing to 21 min.", "r²SCAN relaxation in a fixed cell, 6 runs (cell with vacuum): from 17 s (56 atoms, 6 k-points, 8 steps) to 36 s (84 atoms, 9 k-points, 7 steps) on 16 vCPUs (AMD EPYC), summing to 2.9 min.", "r²SCAN single point, 7 runs (cell with vacuum): from 13 s (56 atoms, 6 k-points) to 31 s (84 atoms, 12 k-points) on 16 vCPUs (AMD EPYC), summing to 2.7 min.", "r²SCAN single point, 5 runs: from 13 s (28 atoms, 36 k-points) to 34 s (56 atoms, 6 k-points, cell with vacuum) on 4 vCPUs (AMD EPYC), summing to 1.9 min.", "r²SCAN single point with band energies, 3 runs (84 atoms, cell with vacuum): from 43 s to 79 s (both of those: 12 k-points, bands at 22 k-points) on 16 vCPUs (AMD EPYC), summing to 3.0 min.", "r²SCAN single point with band energies, 2 runs (28 atoms, bands at 1 k-point): 11 s (16 k-points) and 12 s (36 k-points) on 4 vCPUs (AMD EPYC).", "HSE06 single point with band energies (28 atoms, 16 k-points, bands at 2 k-points): 17 s on 16 vCPUs (AMD EPYC).", "HSE06 single point, 3 runs (56 atoms, 6 k-points, cell with vacuum): 62 to 96 s each on 16 vCPUs (AMD EPYC), summing to 4.1 min.", "Together these used 9.1 vCPU-hours.", "These runs were for 3 cuts of its faces together."]}}